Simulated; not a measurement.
{"formula": "BaSrAg2Te2F2", "space_group": "P4mm", "property": "point defect", "of": {"defect": "Tm on Ag's site"}, "method": {"name": "DD-RSH-CAM supercell at one k-point, with the atoms held where r²SCAN left them after a search in PBEsol, and corrected for its size, with the 4f electrons of Tm held in the core, as many as Tm³⁺ has", "program": "VASP 6.6.1, with our DFT code for the band gap and the permittivities, and pydefect 0.10.1 for the correction", "known_error": "This sort of defect wasn't checked systematically, but donors' levels deeper than 0.1 eV were 0.4 eV from measured ones on average, and anion vacancies' 0.2 eV; any level at which the 4f shell of Tm gains or loses an electron is missing, and so is any charge that needs one."}, "notes": ["Charges from +2 to −4 were calculated, in a supercell of 48 atoms whose images lie 9.9 Å apart. There, at one mean-value k-point, away from Γ, VASP relaxed 30 defect structures with PBEsol, and then, with r²SCAN, the best at each charge that the defect held. A relaxation stops, often at its first step in the second functional, once it is predicted to gain under 4 meV more in the first or 8 meV in the second, and that gain is counted. One that runs out of steps may have up to 50 meV left. The size correction (after Kumagai and Oba) uses a static permittivity of 13.2 to 13.9 by axis.", "Only the nearest neighbours are listed, so longer bonds may be left out.", "The remaining notes are on the crystal's structure and ground state.", "r²SCAN puts Cu's and Ag's filled d levels too high, so such a compound's gap is typically 0.6 to 1.1 eV too narrow, and can close.", "With spin–orbit coupling a gap in r²SCAN is usually too narrow, so it needn't be nearer the real one than the gap without."], "caution": "Some of these results are doubtful; see the notes after them.", "values": {"host_band_gap_eV": 2.86, "stable_charges": [2, 1, 0, -2], "further_charges_may_be_stable": true, "transition_levels": [{"charges": "+2/+1", "above_valence_band_eV": 2.04, "below_conduction_band_eV": 0.83}, {"charges": "+1/0", "above_valence_band_eV": 2.21, "below_conduction_band_eV": 0.65}, {"charges": "0/-2", "above_valence_band_eV": 2.57, "below_conduction_band_eV": 0.29}]}, "structure": {"cell": {"a": 4.439, "c": 9.715}, "sites": [["Ag", "2c", 0.5, 0, 0], ["Ba", "1a", 0, 0, 0.3634], ["Sr", "1b", 0.5, 0.5, 0.6436], ["Te", "1a", 0, 0, 0.8091], ["Te", "1b", 0.5, 0.5, 0.1925], ["F", "2c", 0.5, 0, 0.5159]], "relaxed_in": "r²SCAN", "starting_structure": "a calculated one from the Open Quantum Materials Database"}, "ground_state": {"method": "r²SCAN", "program": "our DFT code", "energy_above_hull_meV_per_atom": 7, "magnetic_order": "none"}, "notes_on_the_results": {"notes": ["VASP then ran DD-RSH-CAM on eight of the defect's structures and on the perfect cell, with the atoms held. Those are the states that were stable in r²SCAN or might become so, and the hybrid hasn't tested any other charge. The valence-band top is the perfect cell's highest level, moved by r²SCAN's step from its k-point to the true top, and the gap of 2.9 eV is DD-RSH-CAM's by our DFT code. These values leave out spin–orbit coupling, which narrows the ground state's gap by 0.20 eV. DD-RSH-CAM's share of exact exchange falls from 100% at short range to 18% at long range, which is the inverse of the crystal's electronic permittivity, and is half way between at 0.4 Å.", "As the Fermi level rises through the gap, the defect's charge goes from +2 to +1, then 0, then −2. (+2/+1) lies 2.04 eV above the valence-band top and 0.83 eV below the conduction-band bottom. (+1/0) lies 2.21 eV above the valence-band top and 0.65 eV below the conduction-band bottom. (0/−2) lies 2.57 eV above the valence-band top and 0.29 eV below the conduction-band bottom. It takes more than one electron at once, but there the charge −1 lies 0.02 eV higher, so near that a negative U isn't shown.", "Counting from the valence-band top, the study from r²SCAN's energies, in HSE06's gap of 2.3 eV, has (+2/+1) at 1.39 eV; (+1/0) unsettled at 1.93 eV; (0/−2) at 2.13 eV. That puts (+2/+1) 0.90 eV and (0/−2) 0.16 eV below HSE06's conduction-band bottom. That study's energy at a charge of +1 isn't plain r²SCAN's, whose self-interaction tends to spread a carrier. The trapped electron's energy is taken from its orbital, as calculated in the same structure without that carrier. Not all of that study's levels are settled.", "At a charge of +2, it has 4 Te at 2.86 Å and 4 Ag at 3.28 Å, where Ag had 4 Te at 2.90 Å and 4 Ag at 3.14 Å. At a charge of +1, with one unpaired electron and 64% of the atoms' spin on one Tm and one Ag, it has 4 Te at 2.89 to 2.95 Å and 4 Ag at 2.94 to 3.49 Å, where Ag had 4 Te at 2.90 Å and 4 Ag at 3.14 Å, and lies 0.3 Å off the site. At a charge of 0, it has 4 Te at 2.87 to 3.05 Å and 4 Ag at 3.02 to 3.46 Å, where Ag had 4 Te at 2.90 Å and 4 Ag at 3.14 Å (of which 1 Ag is now 3.55 Å away), and lies 0.4 Å off the site, and one Ag atom has moved 1.2 Å towards the defect's site. At a charge of −2, it has 5 Ag at 2.86 to 3.44 Å and 4 Te at 3.02 to 3.11 Å, where Ag had 4 Te at 2.90 Å and 4 Ag at 3.14 Å, and lies 0.3 Å off the site, and 2 Ag atoms have moved 1.3 to 1.4 Å off their sites.", "With self-interaction taken out, the study in r²SCAN traps an electron 0.90 eV from the conduction-band bottom, at a charge of +1. Methods can differ by half an eV or more on such a carrier, even on one structure.", "The 4f electrons of Tm are held in the core, so any band edge, level or trapping that they would bring is left out. That near the conduction-band bottom, and at so high a charge, (0/−2) may not lie in the gap at all, given the error of the correction for the cell's size.", "The charge +1 is stable by only 0.08 eV, which is within this method's error, so it may not be stable at all. In our tests on seven alkali halides, DD-RSH-CAM's gap was within 0.45 eV of the measured one in five, and 0.8 and 1.3 eV too wide in the two fluorides. So this gap may be too wide, and levels may lie nearer one edge or both than is given."]}, "run_times": {"this_property": ["Our DFT code, r²SCAN DFPT permittivity and Born charges with their ground state (8 atoms, 72 k-points, 200-point k-mesh for the density and further k-points of its own for the field's response): 92 s on 4 vCPUs (AMD EPYC).", "Our DFT code, RPA@r²SCAN dielectric matrix at one q-point with its ground state (8 atoms, 4 k-points, 799 empty bands, 150 eV screening cutoff): 16 s on 16 vCPUs (AMD EPYC).", "Our DFT code, DD-RSH-CAM single point (8 atoms, 75 k-points): 49 s on 16 vCPUs (Intel Xeon).", "Our DFT code, DD-RSH-CAM's screened stand-in single point with band energies (8 atoms, 75 k-points, bands at 1 k-point): 43 s on 16 vCPUs (AMD EPYC).", "Our DFT code, r²SCAN single point (8 atoms, 75 k-points): 8 s on 4 vCPUs (AMD EPYC).", "Our DFT code, HSE06 single point with band energies (8 atoms, 75 k-points, bands at 1 k-point): 39 s on 16 vCPUs (AMD EPYC).", "Our DFT code, r²SCAN single point with band energies (8 atoms, 147 k-points, bands at 4 k-points): 11 s on 4 vCPUs (AMD EPYC).", "Our DFT code, r²SCAN DFPT Γ-point phonons, permittivity and Born charges with their ground state (8 atoms, 72 k-points, 200-point k-mesh for the density and further k-points of its own for the field's response): 34 s on 16 vCPUs (AMD EPYC).", "pydefect, finite-size charge corrections, 44 runs: 2 to 5 s each on 4 vCPUs, summing to 1.8 min.", "Its runs, timed or not, include those on the perfect crystal, and the semilocal search for the defect's structures."]}}